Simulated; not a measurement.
{"formula": "Sb4(P2Se6)3", "space_group": "P2_1/c", "property": "surface energy and band edges", "of": {"face": "(0 0 1)", "termination": "Se, with Se at 1.09 Å beneath it as cut"}, "method": {"name": "r²SCAN+rVV10 on a slab, with HSE06 for the band edges that are marked so", "program": "dft", "known_error": "In our tests on ten faces, ionisation energies were on average 0.4 eV off in HSE06 and 0.8 in r²SCAN, and up to 1.1 and 1.7 too low (MgO), and seven faces' affinities 0.3 and 0.4 eV off on average, and up to 0.9 and 1.2; the surface energy is untested."}, "notes": ["Layers, chains or molecules can stay where the learned potential left them, with forces under the limit, so the outer atoms' moves are unsure.", "The cut isn't flat, but goes round some atoms.", "The cut breaks only long contacts, 5.6 Sb–Se (3.43 to 3.52 Å) per nm², for the two new faces together.", "The slab is bare and stoichiometric. A learned potential (PET-OMat) chose its cut and starting positions, from which r²SCAN+rVV10 relaxed it, with its middle held. A reconstruction may have been missed.", "The values leave out spin–orbit coupling.", "The remaining notes are on the crystal's structure and ground state.", "The gap in r²SCAN+rVV10 is typically 20 to 30% too narrow, by our tests."], "values": {"surface_energy_J_per_m2": 0.24, "ionisation_energy_eV": 5.82, "electron_affinity_eV": 4.16, "ionisation_energy_hse06_eV": 6.08, "electron_affinity_hse06_eV": 4.01, "gap_at_face_eV": 1.65, "tensile_surface_stress_averaged_over_directions_N_per_m": -0.1, "outer_atoms_move_out_from_slab_middle_A": {"Se": -0.07}}, "structure": {"cell": {"a": 9.553, "b": 7.49, "c": 22.884, "beta": 113.64}, "sites": [["Sb", "4e", 0.0531, 0.0906, 0.343], ["Sb", "4e", 0.3896, 0.2129, 0.6422], ["P", "4e", 0.0752, 0.0704, 0.1439], ["P", "4e", 0.2472, 0.6491, 0.6856], ["P", "4e", 0.4229, 0.5477, 0.9513], ["Se", "4e", 0.1255, 0.1526, 0.0608], ["Se", "4e", 0.1483, 0.0537, 0.8811], ["Se", "4e", 0.1491, 0.2258, 0.7176], ["Se", "4e", 0.1578, 0.6498, 0.1077], ["Se", "4e", 0.1985, 0.5766, 0.9575], ["Se", "4e", 0.2242, 0.7487, 0.2698], ["Se", "4e", 0.4327, 0.1423, 0.3829], ["Se", "4e", 0.4739, 0.5356, 0.7025], ["Se", "4e", 0.4823, 0.1834, 0.053]], "relaxed_in": "r²SCAN+rVV10", "starting_structure": "a calculated one from the Materials Project", "slab": {"atoms": 112, "thickness_A": 41.9, "surface_cell": {"a": 7.49, "b": 9.55, "gamma": 90.0}}}, "ground_state": {"method": "r²SCAN+rVV10", "program": "dft", "energy_above_hull_meV_per_atom": 0, "magnetic_order": "none"}, "run_times": {"this_property": ["The learned potential PET-OMat, first guess at the structure, which DFT may not use (56 atoms): 22 s on 4 vCPUs (AMD EPYC).", "The learned potential PET-OMat, screening and relaxations of candidate slabs, 3 runs (at most 128 atoms): from 2.6 min (1 face) to 16 min (13 faces) on 16 vCPUs (AMD EPYC), summing to 23 min.", "r²SCAN+rVV10 relaxation in a fixed cell, 9 runs (cell with vacuum): from 39 s (56 atoms, 6 k-points, 6 steps) to 6.6 min (168 atoms, 10 k-points, 8 steps) on 16 vCPUs, summing to 26 min.", "r²SCAN+rVV10 single point, 15 runs: from 17 s (56 atoms, 15 k-points) to 15 min (168 atoms, 24 k-points, cell with vacuum) on 16 vCPUs, summing to 42 min.", "r²SCAN+rVV10 single point with band energies, 5 runs: from 13 s (56 atoms, 9 k-points, bands at 1 k-point) to 10 min (168 atoms, 8 k-points, bands at 10 k-points, cell with vacuum) on 16 vCPUs, summing to 21 min.", "HSE06 single point with band energies (56 atoms, 4 k-points, bands at 3 k-points): 81 s on 32 vCPUs (AMD EPYC).", "HSE06 single point, 2 runs (cell with vacuum): 2.3 min (56 atoms, 4 k-points) and 7.2 min (112 atoms, 2 k-points) on 16 vCPUs (AMD EPYC).", "HSE06 single point, out of memory (112 atoms, 3 k-points, cell with vacuum): 55 s on 16 vCPUs (AMD EPYC).", "Together these used 33 vCPU-hours.", "These runs were for 4 cuts of its faces together."]}}